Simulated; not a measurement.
{"formula": "SrCaCuO3", "space_group": "Imm2", "property": "electronic permittivity and Born charges", "method": {"name": "HSE06 perturbation theory, with the ions held, on the structure from r²SCAN, in its magnetic order and averaged over that order's domains", "program": "dft", "known_error": "In our tests of HSE06 on 15 magnetic insulators, beside four in which it gave no value or didn't finish, the electronic permittivity was typically 6% from the measured one, and no crystal's mean error was much over 10%, except in two compounds of Eu, whose values were 20 and 51% too high."}, "notes": ["The indices and the reflectance, at normal incidence, hold well below the gap and above the vibrations, and the polarisability is by Clausius and Mossotti's relation. A single permittivity is a mean over directions, and the single index and the reflectance follow from the mean electronic permittivity. The principal indices are listed lowest first, and the birefringence is their spread.", "Tensors have x along a and y in the plane of a and b, and a Born tensor is that of the atom at its site's listed position, with a row for each direction of the field. An element's sites are numbered in the structure's order.", "The structure's stability wasn't tested in HSE06.", "The remaining notes are on the crystal's structure and ground state.", "r²SCAN can choose the wrong magnetic order, or give one to a crystal that really has none."], "caution": "Some of these results are doubtful; see the notes after them.", "values": {"electronic_permittivity": 4.19, "refractive_index": 2.05, "principal_refractive_indices": [1.879, 2.047, 2.205], "birefringence": 0.326, "reflectance_below_the_gap": 0.118, "electronic_polarisability_Å3_per_formula_unit": 9.95, "electronic_permittivity_tensor": [[3.53, 0, 0], [0, 4.86, 0], [0, 0, 4.19]], "born_charges_e": [{"site": "Sr", "mean": 2.47, "tensor": [[2.53, 0, 0], [0, 2.35, 0], [0, 0, 2.52]]}, {"site": "Ca", "mean": 2.39, "tensor": [[2.47, 0, 0], [0, 2.24, 0], [0, 0, 2.45]]}, {"site": "Cu", "mean": 1.61, "tensor": [[0.31, 0, 0], [0, 2.5, 0], [0, 0, 2.0]]}, {"site": "O1", "mean": -2.25, "tensor": [[-1.92, 0, 0], [0, -2.1, 0], [0, 0, -2.72]]}, {"site": "O2", "mean": -2.15, "tensor": [[-1.8, 0, 0], [0, -1.95, 0], [0, 0, -2.69]]}, {"site": "O3", "mean": -2.06, "tensor": [[-1.6, 0, 0], [0, -3.03, 0], [0, 0, -1.56]]}]}, "structure": {"cell": {"a": 3.383, "b": 3.858, "c": 12.383}, "sites": [["Sr", "2a", 0, 0, 0], ["Ca", "2a", 0, 0, 0.2963], ["Cu", "2a", 0, 0, 0.6493], ["O", "2a", 0, 0, 0.4892], ["O", "2a", 0, 0, 0.8042], ["O", "2b", 0, 0.5, 0.6551]], "relaxed_in": "r²SCAN", "starting_structure": "a calculated one from the Materials Project"}, "ground_state": {"method": "r²SCAN", "program": "dft", "energy_above_hull_meV_per_atom": 20, "magnetic_order": "antiferromagnetic"}, "notes_on_the_results": {"notes": ["Where the gap without exact exchange is narrow or closed, as it is here, HSE06's electronic permittivity can be far off.", "The remaining notes are on the crystal's structure and ground state.", "Without a U, the gap in r²SCAN of a compound with moments on an open d shell can be several times too narrow."]}, "run_times": {"this_property": ["HSE06 single point (12 atoms, 60 k-points, spin-polarised): 38 s on 16 vCPUs (Intel Xeon).", "HSE06 DFPT permittivity and Born charges with their ground state (12 atoms, 60 k-points, further k-points of its own for the field's response, spin-polarised): 6.3 min on 32 vCPUs (Intel Xeon).", "Together these used 3.5 vCPU-hours."]}}